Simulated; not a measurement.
{"formula": "YInF6", "space_group": "Fm-3m", "property": "refractive index and optical absorption", "method": {"name": "r²SCAN by independent particles, moved to HSE06's gap, without excitons, local fields, phonons or spin–orbit coupling", "program": "dft", "known_error": "In our tests on 54 crystals with direct gaps over 1.2 eV, it missed the refractive index measured below the gap by 3% on average, while Abbe numbers were about a quarter too high, and absorption near the edge was often only half the measured."}, "notes": ["The onsets rest on HSE06's gap, which is too narrow in such halides, and leave out excitons, which lower a real edge and so take back part of that error. In our tests on five, that gap lay from 1.5 eV under the measured edge of absorption to 0.3 above it.", "The remaining notes are on the crystal's structure and ground state.", "The gap of a halide in r²SCAN is typically 25 to 35% too narrow, by our tests."], "structure": {"cell": {"a": 8.488}, "sites": [["Y", "4a", 0, 0, 0], ["In", "4b", 0.5, 0.5, 0.5], ["F", "24e", 0.2558, 0, 0]], "relaxed_in": "r²SCAN", "starting_structure": "a calculated one from the Alexandria database"}, "values": {"refractive_index_at_long_wavelengths": 1.37, "electronic_permittivity": 1.89, "refractive_index_at_589_nm": 1.38, "abbe_number": 88, "onset_of_direct_absorption_at_1_per_μm_eV": 8.83, "onset_above_band_gap_eV": 0.53, "onset_of_direct_absorption_at_10_per_μm_eV": 9.03, "direct_absorption_at_589_nm_per_μm": 0, "efficiency_of_an_ideal_solar_cell_0.5_μm_thick_by_direct_absorption_percent": 0.0}, "ground_state": {"method": "r²SCAN", "program": "dft", "energy_above_hull_meV_per_atom": 53, "magnetic_order": "none"}, "notes_on_the_results": {"notes": ["Every transition is moved up by 1.40 eV, which makes the least direct gap 8.29 eV, as in HSE06. That is also its band gap.", "The transition across r²SCAN's least direct gap, at Γ, is forbidden or nearly so: its Kane energy 2|p|²/m is under 0.01 eV. The first transition at that point whose mean Kane energy is 1 eV or more lies 0.54 eV higher.", "Direct absorption that is under 1 per μm, but can still matter in a thick piece, begins at the least direct gap of 8.29 eV.", "Up to 15 eV, the mean ε₂, smoothed, has peaks of 1.6 at 9.7 eV, 3.2 at 11.4 eV and 2.0 at 13.6 eV."]}, "run_times": {"this_property": ["HSE06 single point with band energies (8 atoms, 3×3×3 k-mesh, bands at 3 k-points): 9 s on 16 vCPUs (AMD EPYC).", "r²SCAN single point with independent-particle optics, 2 runs (8 atoms, 5×5×5 k-mesh): 5 s (1 k-point for the optics, 28 empty bands) and 20 s (40 empty bands) on 4 vCPUs (AMD EPYC).", "Together these used 4.1 vCPU-minutes."]}}